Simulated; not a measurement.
{"formula": "Bi2MgO4", "space_group": "C2/m", "property": "dielectric response", "method": {"name": "r²SCAN perturbation theory, at 0 K", "program": "dft", "known_error": "In our tests of r²SCAN on salts of Pb or Bi, without spin–orbit coupling, the static permittivity was typically 17% from the measured one and up to 68% (12 crystals), and no electronic permittivity under 10 was compared with a measurement."}, "notes": ["The indices and the reflectance, at normal incidence, hold well below the gap and above the vibrations, and the polarisability is by Clausius and Mossotti's relation. A single permittivity is a mean over directions, and the single index and the reflectance follow from the mean electronic permittivity. The principal indices are listed lowest first, and the birefringence is their spread.", "Tensors have x along a and y in the plane of a and b, and a Born tensor is that of the atom at its site's listed position, with a row for each direction of the field. An element's sites are numbered in the structure's order.", "The listed frequencies are harmonic, at Γ and transverse, with each degenerate set given once. Stability away from Γ wasn't calculated."], "caution": "Some of these results are doubtful; see the notes after them.", "values": {"static_permittivity": 27.6, "electronic_permittivity": 4.85, "ionic_permittivity": 22.7, "refractive_index": 2.2, "principal_refractive_indices": [1.988, 2.284, 2.32], "birefringence": 0.332, "reflectance_below_the_gap": 0.141, "electronic_polarisability_Å3_per_formula_unit": 14.1, "static_permittivity_tensor": [[21.2, 0, -16.7], [0, 32.6, 0], [-16.7, 0, 28.9]], "electronic_permittivity_tensor": [[4.18, 0, -0.48], [0, 5.38, 0], [-0.48, 0, 4.99]], "born_charges_e": [{"site": "Bi", "mean": 3.8, "tensor": [[2.5, 0, -1.05], [0, 4.72, 0], [-1.01, 0, 4.17]]}, {"site": "Mg", "mean": 2.16, "tensor": [[2.88, 0, 0.38], [0, 2.13, 0], [0.33, 0, 1.47]]}, {"site": "O1", "mean": -2.49, "tensor": [[-2.01, 0, 0.44], [0, -3.27, 0], [0.82, 0, -2.2]]}, {"site": "O2", "mean": -2.38, "tensor": [[-1.94, 0, 0.42], [0, -2.51, 0], [0.02, 0, -2.7]]}], "infrared_active_frequencies_cm-1": [123, 149, 211, 265, 340, 410, 424, 471, 535], "permittivity_that_each_adds": [11.1, 2.92, 5.71, 1.32, 0.21, 0.45, 0.54, 0.24, 0.28], "other_optical_frequencies_cm-1": [60, 106, 138, 306, 318, 408, 418, 475, 500], "highest_polar_longitudinal_frequency_cm-1": 616}, "structure": {"cell": {"a": 10.306, "b": 3.365, "c": 6.701, "beta": 115.17}, "sites": [["Bi", "4i", 0.2051, 0, 0.2265], ["Mg", "2c", 0, 0, 0.5], ["O", "4i", 0.1679, 0, 0.8056], ["O", "4i", 0.3779, 0, 0.5502]], "relaxed_in": "r²SCAN", "starting_structure": "a calculated one from the Materials Project"}, "ground_state": {"method": "r²SCAN", "program": "dft", "energy_above_hull_meV_per_atom": 49, "magnetic_order": "none"}, "notes_on_the_results": {"notes": ["The k-mesh may be coarse for the vibrations. It wasn't refined further, since a small error in their forces would change the static permittivity by under 4%.", "Of the 22.7 that the ions add to the mean permittivity, 11.1 comes from the vibration at 123 cm⁻¹ (kinetic energy 66% O, 18% Mg and 15% Bi), 5.71 from that at 211 cm⁻¹ (52% O and 47% Mg) and 2.92 from that at 149 cm⁻¹ (49% Mg, 36% O and 15% Bi). The polar vibrations' mean frequency, weighted by what each adds and taken over inverse squares, is 150 cm⁻¹.", "The lowest optical vibration's kinetic energy is 97% Bi, and the highest one's 92% O.", "The structure's symmetry forbids piezoelectricity.", "The remaining notes are on the crystal's structure and ground state.", "The crystal's relaxation began in space group C2/m with 14 atoms in the primitive cell, and ended within 0.03 Å of a smaller cell in that group.", "Another structure of this formula, one built by analogy with a form of MgSb₂O₄, in space group P4_2/mbc, lies 39 meV per atom below the crystal.", "Without spin–orbit coupling, a wide gap in r²SCAN of an oxide of Bi is typically within about 10% of the measured edge of absorption."]}, "run_times": {"this_property": ["r²SCAN DFPT Γ-point phonons, permittivity and Born charges with their ground state (7 atoms, 108 k-points, further k-points of its own for the field's response): 13 s on 16 vCPUs (AMD EPYC)."]}}